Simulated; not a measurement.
{"formula": "Rb2BaCr3F12", "space_group": "R-3m", "property": "magnetocrystalline anisotropy and orbital moments", "method": {"name": "r²SCAN with spin–orbit coupling, by second variation with a local stand-in for r²SCAN's exchange–correlation kernel in the spins' response", "program": "dft", "known_error": "On 20 ferromagnetic metals in our tests, given their measured structures and orders, it had the measured easy direction for 15 and the anisotropy constant within a factor of two for 10, but another order can reverse its sign."}, "notes": ["These values belong to the calculated collinear order, which may well not be the real one, and another order would have others.", "The finest k-mesh has 1,000 points, with 160 empty bands and a smearing of 0.1 eV.", "The remaining notes are on the crystal's structure and ground state.", "r²SCAN+U can choose the wrong magnetic order, or give one to a crystal that really has none."], "caution": "The crystal's structure or ground state is in some doubt; see the notes after the results.", "structure": {"cell": {"a": 7.564, "c": 17.456}, "sites": [["Rb", "6c", 0, 0, 0.3868], ["Ba", "3a", 0, 0, 0], ["Cr", "9d", 0.5, 0, 0.5], ["F", "18h", 0.1242, 0.8758, 0.1477], ["F", "18h", 0.1457, 0.8543, 0.7253]], "relaxed_in": "r²SCAN+U (U = 1 eV on Cr)", "starting_structure": "a calculated one from the Alexandria database"}, "values": {"anisotropy_constant_MJ_per_m3": null}, "ground_state": {"method": "r²SCAN+U", "program": "dft", "energy_above_hull_meV_per_atom": 32, "magnetic_order": "ferromagnetic", "kind_of_order_is_decided_in_this_method": false}, "notes_on_the_results": {"notes": ["None of the figures below is given as a value, since it is an oxide or a halide that comes out as a metal, which is often false and then spoils the anisotropy.", "Spin–orbit coupling is added to the collinear state by second variation. In r²SCAN the spin moments within atomic spheres are Cr 2.65 μB. This calculation leaves out the U, so its moments and gap differ from the ground state's. The net spin moment gives μ₀M = 0.40 T.", "The spins come out lying in the plane at right angles to c. Along c they cost 0.142 meV per magnetic atom more, so K = −0.236 MJ/m³, to within about 0.002 from the k-points and their smearing.", "Orbital moments within atomic spheres, in second variation, with the spins along c and then along a, and positive where parallel to the atom's spin: Cr −0.028 and −0.027 μB.", "The remaining notes are on the crystal's structure and ground state.", "The lowest calculated mixture of competing phases rests on the fitted energy of Cr, with which that metal's compounds are usually off by 0.1 eV for each of its atoms, and seldom by over 0.3. Alloys and other metal-rich compounds of Cr are left out in r²SCAN+U, and one of them might lower the mixture.", "The magnetic order is undecided, since the lowest states are too close to rank with confidence.", "The ground state's Fermi level lies about 0.2 eV above a gap of about 2.2 eV, with 1 electron between them for every 18 atoms.", "The crystal comes out as a metal with its U, which suits insulators: a U favours moments, and an order of charges or orbitals that would open a gap can be missed."]}, "run_times": {"this_property": ["r²SCAN single point with force-theorem magnetic anisotropy, 2 runs (18 atoms, 5×5×5 k-mesh, spin-polarised): 39 s and 2.3 min (10×10×10 k-mesh for the non-self-consistent bands) on 16 vCPUs (Intel Xeon).", "pymatgen, Ewald sums of magnetic dipoles: 1 s on 4 vCPUs (Intel Xeon).", "Together these used 47 vCPU-minutes."]}}